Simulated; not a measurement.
{"formula": "Sr9CaSi6", "space_group": "I4/m", "property": "plasma frequency and Fermi velocity", "method": {"name": "r²SCAN", "program": "The DFT code and BoltzTraP2 26.3.1", "known_error": "In our tests on 28 metals, its plasma frequencies missed the measured ones by 13% in the median and were mostly too high, most of all in the magnets Fe and FeSn, at 1.7 and 2.6 times the measured."}, "notes": ["BoltzTraP2 interpolated the bands from 1098 irreducible k-points. The sums over the Fermi surface are at 300 K, without spin–orbit coupling. The plasma frequency is Drude's, unscreened. All electrons are taken to have one mean free path λ, which isn't calculated. Correlations that make electrons heavier are left out."], "caution": "Some of these results are doubtful; see the notes after them.", "values": {"plasma_frequency_eV": 0.87, "rms_fermi_velocity_1e5_m_per_s": 2.04, "resistivity_times_mean_free_path_1e-16_ohm_m2": 151, "lowest_plasma_frequency_eV": 0.49, "highest_plasma_frequency_eV": 1.0, "resistivity_times_mean_free_path_along_best_axis_1e-16_ohm_m2": 109, "resistivity_times_mean_free_path_along_worst_axis_1e-16_ohm_m2": 678}, "structure": {"cell": {"a": 8.023, "c": 15.843}, "sites": [["Sr", "2a", 0, 0, 0], ["Sr", "16i", 0.1795, 0.3158, 0.3611], ["Ca", "2b", 0, 0, 0.5], ["Si", "4e", 0, 0, 0.2492], ["Si", "8h", 0.1121, 0.3945, 0]], "relaxed_in": "r²SCAN", "starting_structure": "a calculated one from the Materials Project"}, "ground_state": {"method": "r²SCAN", "program": "dft", "energy_above_hull_meV_per_atom": 7, "magnetic_order": "none"}, "notes_on_the_results": {"notes": ["The plasma frequency is 1.00 eV in the ab plane and 0.49 along c, with a root mean square of 0.87. On their own k-mesh, these sums have 0.22 states per eV and atom at the Fermi level.", "The resistivity times λ is 109 × 10⁻¹⁶ Ω m² in the ab plane and 678 along c, with a harmonic mean of 151.", "In this method it has few carriers, whose number rests on a slight overlap of the bands, so these figures are only rough."]}, "run_times": {"this_property": ["r²SCAN single point with band energies, 9 runs (16 atoms, 5×5×5 k-mesh): from 10 s (bands at 24 k-points) to 62 s (bands at 1,098 k-points) on 16 vCPUs (AMD EPYC), summing to 4.3 min.", "BoltzTraP2, band interpolation and Boltzmann transport, 5 runs (16 atoms, 6 bands): from 3 s (24 irreducible k-points) to 6 s (1,098 irreducible k-points) on 4 vCPUs (AMD EPYC), summing to 19 s.", "Together these used 70 vCPU-minutes."]}}